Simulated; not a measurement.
{"formula": "Ba2Sn3", "space_group": "Cmce", "property": "electric field gradients and quadrupole couplings", "method": {"name": "r²SCAN", "program": "dft", "known_error": "In our tests on 74 crystals, 83 quadrupole couplings of various elements lay typically 10% from the measured ones, and within 25% four times in five, though small ones can be far off."}, "notes": ["The gradients are for atoms at rest. Vzz is the tensor's principal value of largest size. A coupling is the size of eQVzz/h, for the isotope's tabulated quadrupole moment Q (Stone, IAEA, INDC(NDS)-0833, 2021). A site's number counts its element's sites in the structure's order.", "Spin–orbit coupling is left out, which can move the gradients at and beside Sn. In our tests it moved some heavy elements' by next to nothing, and Bi's in Bi₂Se₃ by over half."], "caution": "Some of these results are doubtful; see the notes after them.", "values": {"sites": {"Ba": {"Vzz_1e21_V_per_m2": -1.06, "asymmetry": 1.0, "isotope": "137Ba", "quadrupole_coupling_size_MHz": 6.05, "highest_NQR_line_MHz": 3.49}, "Sn1": {"Vzz_1e21_V_per_m2": -13.8, "asymmetry": 0.54}, "Sn2": {"Vzz_1e21_V_per_m2": 20.5, "asymmetry": 0.68}}}, "structure": {"cell": {"a": 6.635, "b": 11.927, "c": 8.986}, "sites": [["Ba", "8f", 0, 0.1529, 0.4], ["Sn", "4a", 0, 0, 0], ["Sn", "8e", 0.25, 0.3978, 0.25]], "relaxed_in": "r²SCAN", "starting_structure": "a calculated one from the Alexandria database"}, "ground_state": {"method": "r²SCAN", "program": "dft", "energy_above_hull_meV_per_atom": 88, "magnetic_order": "none"}, "notes_on_the_results": {"notes": ["At Sn1 and Sn2, a coarser mesh of k-points may change the gradient by up to a quarter, or by 0.04 × 10²¹ V/m² where it is small.", "Where the asymmetry is near 1, Vzz's sign and axis say little."]}, "run_times": {"this_property": ["r²SCAN single point with electric field gradients, 2 runs (10 atoms): 14 s (576 k-points) and 28 s (1,200 k-points) on 16 vCPUs (AMD EPYC)."]}}